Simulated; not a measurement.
{"material": "amorphous Si₂₆Te₇₄", "family": "selector and phase-change alloys", "design": {"base": "Te", "second": "Si", "second_percent": 26, "third": null, "third_percent": 0, "fourth": null, "fourth_percent": 0}, "nominal_atomic_percent": {"Si": 26.0, "Te": 74.0}, "method": "One cell of this glass, which learned potentials quenched from the melt and DFT then relaxed. One cell's values scatter about the glass's. The melts were cooled under a load, which was chosen to bring six trial glasses near their measured densities. So fast a quench leaves more disorder than a real glass has, and the composition may really crystallise or unmix. VASP then calculated the cells in r²SCAN+rVV10 at one k-point, without spin. A cell counts as relaxed if no force is over 0.15 eV/Å. A learned potential proposes how the ions follow a strain or a field, and directions in which it slides are pinned. That can leave one cell's modulus a fifth too high. The moduli are Voigt's averages, an upper bound. Neighbours are counted within 0.4 Å of the sum of their covalent radii but not across four-membered rings, and their means are over the atoms. The mean bond length averages each kind of bond's median. The formation energy is from the elements' crystals and molecules, whose runs had their own cutoff and k-meshes, with no correction. The electrons' responses are plain r²SCAN's. The spectrum is of independent electrons on a finer mesh, with the empty bands raised by HSE06's shift. Tauc's line is fitted where α is 100,000 to 400,000 per cm. The index is at 1550 nm, from that spectrum alone. The index leaves out the defects' absorption, below the Tauc gap or under 0.25 eV in r²SCAN. A nearly gapless cell's index can be a fifth from the others'.", "check_against_measurements": {"summary": "Against measurements on chalcogenide films and glasses, this method's mean error, and its root-mean-square error in a change, were: density 3% low and 4% (32 cases, and 1 with no value); Young's modulus 14% low and 20% (32 cases); index 7% high and 11% (18 cases); dielectric constant κ 4% high and 24% (8 cases, and 2 with no value); Tauc gap 22% low and 29% (27 cases). Over amorphous materials of all sorts, they were 1% high and 2% for 50 bond lengths, and 1% high and 13% for 53 coordination numbers. Between like materials the Tauc gap did no better than predicting no change. There were too few cases to judge dielectric constant κ. No formation energy or thermal conductivity was compared.", "properties": {"density": {"bar": "met", "least_change_taken_as_resolved": "10%"}, "Young's modulus": {"bar": "missed, with an error in a change of 20%, against a bar of 13% and 44% for predicting no change", "least_change_taken_as_resolved": "22%"}, "refractive index": {"bar": "missed, with an error in a change of 11%, against a bar of 3.5% and 22% for predicting no change", "least_change_taken_as_resolved": "13%"}, "mean bond length": {"bar": "missed, with an error in a change of 2.7% among films, against a bar of 2% and 22% for predicting no change", "least_change_taken_as_resolved": "4%"}, "mean coordination number": {"bar": "missed, with an error in a change of 13% (15% among films), against a bar of 10% and 69% for predicting no change", "least_change_taken_as_resolved": "17%"}}, "failed": {"Tauc gap, between like materials": "an error in a change of 29%, against a bar of 9% and 24% for predicting no change"}}, "atoms_in_the_cell": {"Si": 26, "Te": 74}, "density_g_per_cm3": 4.749, "youngs_modulus_gpa": 17.251, "mean_coordination": 2.58, "mean_bond_length_angstrom": 2.604, "formation_energy_ev_per_atom": 0.048, "bulk_modulus_gpa": 15.23, "shear_modulus_gpa": 6.578, "failures": [], "structure_from_the_learned_potential": {"cubic_cell_side_angstrom": 15.172, "positions_angstrom": {"Si": [[12.915, 13.461, 0.972], [4.152, 3.406, 3.821], [8.75, 4.789, 9.673], [3.574, 7.861, 8.836], [13.379, 11.797, 8.725], [8.121, 2.643, 14.808], [5.886, 3.744, 2.264], [12.02, 14.859, 4.16], [0.28, 4.551, 4.235], [3.894, 15.157, 14.366], [3.579, 11.77, 0.466], [5.865, 11.196, 0.596], [4.008, 11.304, 7.536], [13.81, 13.06, 6.823], [1.659, 10.745, 7.769], [8.714, 3.511, 11.624], [0.422, 6.321, 12.548], [0.386, 7.637, 14.493], [15.092, 4.126, 13.212], [3.071, 4.368, 6.972], [12.696, 9.847, 0.539], [6.519, 6.87, 2.365], [14.507, 6.53, 1.102], [13.852, 2.492, 10.088], [6.755, 10.22, 2.549], [2.323, 14.106, 12.921]], "Te": [[5.32, 1.67, 5.223], [10.836, 14.476, 1.982], [2.902, 11.671, 13.193], [6.839, 1.539, 1.501], [5.172, 5.557, 0.687], [1.495, 8.237, 7.424], [0.466, 11.52, 9.899], [6.21, 9.129, 14.316], [12.505, 12.889, 13.714], [4.034, 12.124, 5.091], [9.495, 1.147, 11.321], [14.503, 7.486, 10.598], [0.652, 6.894, 3.249], [4.127, 5.395, 9.02], [7.863, 3.864, 7.492], [13.698, 8.869, 5.575], [7.672, 4.997, 3.604], [9.103, 7.894, 12.157], [5.251, 8.571, 3.709], [0.517, 11.763, 5.703], [6.569, 3.44, 12.921], [2.73, 14.629, 10.452], [5.415, 9.19, 7.729], [14.57, 9.914, 13.912], [13.06, 2.886, 12.414], [14.493, 14.999, 3.932], [14.359, 4.079, 0.477], [9.474, 10.971, 9.619], [2.046, 10.204, 1.696], [12.091, 3.185, 8.351], [12.258, 9.702, 7.885], [4.835, 1.178, 11.16], [6.081, 14.57, 13.213], [2.064, 2.892, 12.537], [4.13, 5.57, 5.076], [7.437, 13.054, 0.207], [10.314, 5.023, 12.98], [11.034, 5.501, 4.868], [3.504, 14.066, 1.458], [3.502, 8.676, 11.222], [9.293, 4.756, 0.437], [11.18, 5.493, 9.647], [7.586, 12.315, 7.687], [9.081, 7.497, 6.041], [15.061, 14.849, 13.202], [11.644, 12.724, 5.534], [7.396, 6.848, 10.168], [2.973, 6.153, 12.346], [3.368, 2.311, 15.086], [13.185, 3.659, 3.661], [10.694, 10.753, 14.499], [0.56, 4.7, 6.773], [10.872, 1.645, 5.261], [14.522, 0.263, 7.134], [0.941, 3.512, 9.825], [3.517, 1.908, 7.31], [14.112, 15.139, 9.964], [7.654, 1.255, 8.353], [12.149, 7.481, 1.19], [5.123, 13.004, 9.084], [6.444, 13.448, 5.115], [9.987, 8.874, 3.866], [12.578, 8.751, 12.181], [8.388, 11.323, 4.124], [7.912, 10.489, 11.915], [12.944, 6.407, 6.531], [2.775, 8.175, 14.989], [11.562, 12.988, 10.033], [8.247, 8.514, 1.262], [14.79, 15.139, 0.934], [1.787, 2.779, 3.196], [9.456, 14.869, 6.752], [9.888, 0.971, 14.107], [13.485, 11.379, 2.354]]}}, "structure_relaxed_by_dft": {"cubic_cell_side_angstrom": 15.265, "positions_angstrom": {"Si": [[13.014, 13.41, 1.066], [4.282, 3.313, 3.876], [8.714, 4.967, 9.844], [3.49, 7.931, 8.858], [13.313, 11.933, 8.879], [8.225, 2.658, 14.932], [5.988, 3.76, 2.323], [12.275, 14.929, 4.249], [0.423, 4.461, 4.263], [4.008, 15.214, 14.456], [3.696, 11.783, 0.528], [5.98, 11.248, 0.647], [3.754, 11.381, 7.424], [13.818, 13.172, 6.974], [1.466, 10.748, 7.904], [8.787, 3.645, 11.776], [0.402, 6.273, 12.654], [0.397, 7.628, 14.588], [15.216, 4.066, 13.308], [3.146, 4.363, 7.032], [12.727, 9.771, 0.575], [6.656, 6.986, 2.362], [14.654, 6.466, 1.104], [13.875, 2.761, 10.15], [6.739, 10.588, 2.782], [2.49, 14.073, 13.051]], "Te": [[5.482, 1.63, 5.34], [11.038, 14.664, 2.078], [3.092, 11.654, 13.337], [6.92, 1.562, 1.532], [5.108, 5.614, 0.866], [1.383, 8.241, 7.456], [0.288, 11.542, 10.038], [6.324, 9.216, 14.422], [12.43, 12.849, 13.916], [3.24, 12.301, 5.041], [9.665, 1.287, 11.443], [14.528, 7.401, 10.716], [0.681, 6.805, 3.262], [4.181, 5.5, 9.035], [7.809, 4.062, 7.661], [13.57, 8.995, 5.882], [7.741, 5.057, 3.632], [9.178, 8.151, 12.094], [5.621, 8.66, 3.956], [0.266, 11.671, 5.818], [6.645, 3.467, 13.069], [2.888, 14.614, 10.582], [5.262, 9.353, 7.709], [14.636, 9.919, 14.051], [13.161, 2.824, 12.544], [14.718, 14.79, 3.94], [14.597, 4.002, 0.523], [9.43, 11.539, 9.449], [2.21, 10.154, 1.761], [12.02, 3.494, 8.55], [11.959, 9.928, 8.033], [4.981, 1.066, 11.301], [6.25, 14.66, 13.403], [2.119, 2.906, 12.577], [4.163, 5.515, 5.079], [7.546, 13.14, 0.373], [10.374, 5.166, 13.106], [11.122, 5.673, 5.049], [3.546, 14.11, 1.465], [3.419, 8.697, 11.253], [9.35, 4.772, 0.454], [11.107, 5.815, 9.831], [7.145, 12.324, 6.657], [9.181, 7.556, 6.194], [0.069, 14.733, 13.309], [11.682, 12.873, 5.647], [7.305, 6.991, 10.365], [2.945, 6.122, 12.36], [3.252, 2.248, 15.15], [13.337, 3.642, 3.816], [10.715, 10.738, 14.659], [0.614, 4.53, 6.831], [11.376, 1.712, 5.533], [14.809, 0.206, 7.148], [0.821, 3.935, 9.98], [3.636, 1.894, 7.361], [14.164, 0.279, 9.882], [7.96, 1.433, 8.508], [12.26, 7.35, 1.102], [5.146, 13.258, 8.446], [5.897, 12.799, 4.131], [10.142, 8.795, 3.905], [12.703, 8.879, 12.238], [9.06, 11.309, 3.586], [8.115, 10.769, 11.731], [13.067, 6.446, 6.775], [2.793, 8.204, 15.047], [11.57, 13.337, 10.065], [8.286, 8.463, 1.036], [15.029, 14.923, 0.85], [1.933, 2.645, 3.255], [9.497, 15.169, 6.736], [10.009, 1.008, 14.217], [13.422, 11.274, 2.455]]}}, "run_times": ["melt and quench on a learned NEP in LAMMPS, and an anneal on PET-MAD-S 1.6, 6 runs (100 atoms): 993 to 1,382 s each on 4 vCPUs (AMD EPYC).", "r²SCAN+rVV10 relaxation in VASP, 6 runs (100 atoms): 859 to 2,470 s each on 16 vCPUs (AMD EPYC, Intel Xeon).", "r²SCAN response to a field in VASP, with no result, 3 runs: 78 to 95 s each on 16 vCPUs (Intel Xeon).", "r²SCAN+rVV10 elastic constants in VASP, 6 runs (100 atoms): 803 to 1,600 s each on 16 vCPUs (AMD EPYC, Intel Xeon).", "HSE06 levels in VASP, 4 runs (100 atoms): 147 to 235 s each on 16 vCPUs (AMD EPYC, Intel Xeon).", "r²SCAN optical spectrum in VASP, 4 runs (100 atoms): 489 to 866 s each on 16 vCPUs (AMD EPYC, Intel Xeon).", "r²SCAN response to a field in VASP (100 atoms): 3,087 s on 16 vCPUs (AMD EPYC).", "r²SCAN+rVV10 force constants in VASP (100 atoms): 607 s on 16 vCPUs (Intel Xeon)."]}